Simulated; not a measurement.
{"formula": "EuNiIn2", "space_group": "Cmcm", "property": "plasma frequency and Fermi velocity", "method": {"name": "r²SCAN", "program": "The DFT code and BoltzTraP2 26.3.1", "known_error": "In our tests on 28 metals, its plasma frequencies missed the measured ones by 13% in the median and were mostly too high, most of all in the magnets Fe and FeSn, at 1.7 and 2.6 times the measured."}, "notes": ["BoltzTraP2 interpolated the bands from 3860 irreducible k-points. The sums over the Fermi surface are at 300 K, without spin–orbit coupling. The plasma frequency is Drude's, unscreened. All electrons are taken to have one mean free path λ, which isn't calculated. Correlations that make electrons heavier are left out.", "These are the figures of the magnetic order that is given, and can change much with that order.", "The remaining notes are on the crystal's structure and ground state.", "r²SCAN puts Eu's filled 4f levels too high, which narrows the gap of a compound of divalent Eu or closes it, and its volume can be 5% too small.", "r²SCAN can choose the wrong magnetic order in a metal."], "caution": "The crystal's structure or ground state is in some doubt; see the notes after the results.", "structure": {"cell": {"a": 4.37, "b": 10.64, "c": 7.615}, "sites": [["Eu", "4c", 0, 0.0573, 0.25], ["Ni", "4c", 0, 0.7808, 0.25], ["In", "8f", 0, 0.3457, 0.0529]], "relaxed_in": "r²SCAN", "starting_structure": "a measured one from the Crystallography Open Database"}, "values": {"plasma_frequency_eV": 3.72, "rms_fermi_velocity_1e5_m_per_s": 4.08, "resistivity_times_mean_free_path_1e-16_ohm_m2": 16.2, "lowest_plasma_frequency_eV": 3.39, "highest_plasma_frequency_eV": 3.98, "resistivity_times_mean_free_path_along_best_axis_1e-16_ohm_m2": 15.0, "resistivity_times_mean_free_path_along_worst_axis_1e-16_ohm_m2": 18.7, "spin_polarisation_of_current_percent": -19}, "ground_state": {"method": "r²SCAN", "program": "dft", "energy_above_hull_meV_per_atom": 30, "magnetic_order": "ferromagnetic"}, "notes_on_the_results": {"notes": ["The plasma frequency is 3.98 eV along c, 3.76 along a and 3.39 along b, with a root mean square of 3.72.", "The resistivity times λ is 15.0 × 10⁻¹⁶ Ω m² along c, 15.3 along a and 18.7 along b, with a harmonic mean of 16.2.", "The mean plasma frequency is 2.36 eV for the majority spin and 2.87 eV for the minority spin, which add in squares. In these sums the two spins have 0.52 and 0.19 states per eV and atom, with root-mean-square velocities of 3.03 and 6.07 × 10⁵ m/s. With one relaxation time, the current's spin polarisation is 19%, in favour of the minority spin.", "The remaining notes are on the crystal's structure and ground state.", "Learned potentials relaxed some other structures of this formula and put them higher, and DFT didn't calculate them, so one may still be lower."]}, "run_times": {"this_property": ["r²SCAN single point with band energies, 17 runs (8 atoms, 768 k-points, spin-polarised): from 22 s (bands at 90 k-points) to 77 s (bands at 552 k-points) on 16 vCPUs (AMD EPYC), summing to 13 min.", "BoltzTraP2, band interpolation and Boltzmann transport, 4 runs (8 atoms, 23 bands): from 12 s (90 irreducible k-points) to 29 s (1,400 irreducible k-points) on 4 vCPUs (Intel Xeon), summing to 75 s.", "BoltzTraP2, band interpolation and Boltzmann transport (8 atoms, 23 bands, 3,860 irreducible k-points): 1.8 min on 32 vCPUs (AMD EPYC).", "Together these used 4.5 vCPU-hours."]}}